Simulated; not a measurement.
{"formula": "ScRuPdGa", "space_group": "F-43m", "property": "surface energy and work function", "of": {"face": "(1 1 0)", "termination": "ScRuPdGa, with ScRuPdGa at 2.20 Å beneath it as cut"}, "method": {"name": "r²SCAN on a slab", "program": "dft", "known_error": "In our r²SCAN tests, work functions were 0.2 eV too low on average and up to 0.7 (37 faces of 16 crystals), and five elements' mean surface energies within 21% of measurement; compounds' are untested."}, "notes": ["The surface stress is rough: in our test on one face of a metal, it went from 0.8 to 1.9 N/m with the mesh and the thickness.", "The cut breaks 14.6 Ru–Pd (3.12 Å), 14.6 Sc–Ga (3.12 Å), 7.3 Pd–Ga (2.70 Å), 7.3 Ru–Ga (2.70 Å), 7.3 Sc–Pd (2.70 Å) and 7.3 Sc–Ru (2.70 Å) bonds per nm², for the two new faces together.", "The slab is bare and stoichiometric. A learned potential (PET-OMat) chose its cut and starting positions, from which r²SCAN relaxed it. A reconstruction may have been missed, and no other thickness was tried."], "structure": {"cell": {"a": 6.231}, "sites": [["Sc", "4a", 0, 0, 0], ["Ru", "4c", 0.25, 0.25, 0.25], ["Pd", "4d", 0.75, 0.75, 0.75], ["Ga", "4b", 0.5, 0.5, 0.5]], "relaxed_in": "r²SCAN", "starting_structure": "a calculated one from the Open Quantum Materials Database", "slab": {"atoms": 28, "thickness_A": 15.4, "surface_cell": {"a": 4.41, "b": 6.23, "gamma": 90.0}}}, "values": {"surface_energy_J_per_m2": 1.7, "work_function_eV": 4.11, "tensile_surface_stress_averaged_over_directions_N_per_m": 2.7, "outer_atoms_move_out_from_slab_middle_A": {"Sc": 0.13, "Ru": -0.15, "Pd": -0.09, "Ga": 0.02}}, "ground_state": {"method": "r²SCAN", "program": "dft", "energy_above_hull_meV_per_atom": 0, "magnetic_order": "none"}, "run_times": {"this_property": ["The learned potential PET-OMat, first guess at the structure, which DFT may not use (4 atoms): 9 s on 4 vCPUs (AMD EPYC).", "The learned potential PET-OMat, screening and relaxations of candidate slabs, 3 runs (at most 112 atoms): from 25 s (1 face) to 72 s (8 faces) on 16 vCPUs (AMD EPYC), summing to 2.0 min.", "r²SCAN relaxation in a fixed cell, 5 runs (cell with vacuum): from 13 s (16 atoms, 81 k-points, 4 steps) to 56 s (40 atoms, 36 k-points, 5 steps) on 16 vCPUs (AMD EPYC), summing to 3.2 min.", "r²SCAN single point, 6 runs: from 15 s (16 atoms, 169 k-points, cell with vacuum) to 69 s (32 atoms, 104 k-points, cell with vacuum) on 16 vCPUs (AMD EPYC), summing to 4.8 min.", "r²SCAN single point, 4 runs: from 45 s (4 atoms, 3,211 k-points) to 98 s (4 atoms, 3,510 k-points) on 4 vCPUs (AMD EPYC), summing to 4.3 min.", "Together these used 3.0 vCPU-hours.", "These runs were for 5 cuts of its faces together."]}}